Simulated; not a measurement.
{"formula": "Hf2InC", "space_group": "P6_3/mmc", "property": "sound speeds, the Debye temperature, and rough estimates of the thermal conductivity", "method": {"name": "Christoffel's equation for sound, starting from the crystal as relaxed in LDA", "program": "dft", "run_in": "LDA", "by_quantity": ["Debye temperature, longitudinal speed of sound, transverse speed of sound: LDA, from the elastic constants"], "in_general": "The elastic constants, from strained cells in the ground state's own method, give the speeds and the Debye temperature. Cahill's model gives the conductivity of a glass, and Slack's formula a rough one for the crystal, with no scattering calculated and the anharmonicity guessed from Poisson's ratio. In our test on 51 measured crystals, with r²SCAN's elastic constants, Slack's was typically off by a factor of 2.6, either way. The ground state's own program gives the stresses. Our own scripts fit the elastic constants to them, and apply the published formulas."}, "structure": {"cell": {"a": 3.262, "c": 14.553}, "sites": [["Hf", "4f", "1/3", "2/3", 0.5827], ["In", "2c", "1/3", "2/3", 0.25], ["C", "2a", 0, 0, 0]], "relaxed_in": "LDA", "starting_structure": "a calculated one from the Materials Project"}, "values": {"longitudinal_sound_speed_of_a_polycrystal_in_km/s": 4.9, "shear_sound_speed_of_a_polycrystal_in_km/s": 2.94, "Debye_mean_of_the_sound_speeds_in_km/s": 3.25, "highest_sound_speed_in_any_direction_in_km/s": 5.06, "lowest_sound_speed_in_any_direction_in_km/s": 2.78, "acoustic_impedance_of_a_polycrystal_in_MRayl": 58.6, "Debye_temperature_from_the_elastic_constants_in_K": 378, "least_lattice_thermal_conductivity_at_300_K_by_Cahill's_model_in_W/(m_K)": 0.83, "lattice_thermal_conductivity_at_300_K_by_Slack's_formula_in_W/(m_K)": null}, "notes_on_the_results": {"notes": ["Sound, from the elastic constants by the DFT code's LDA: in a polycrystal 4.90 km/s lengthwise and 2.94 in shear, from a bulk modulus of 149 GPa, a shear modulus of 103 GPa and a density of 11.98 g/cm³. Its acoustic impedance is 58.6 MRayl.", "The three waves' speeds in km/s are 5.06, 3.10 and 2.78 along a; 4.77, 2.78 and 2.78 along c. Over all directions they range from 2.78 to 5.06.", "Debye temperature: 378 K, from a mean speed of 3.25 km/s, which is over the single crystal's directions and weights the slowest waves most.", "Cahill's model gives 0.83 W/(m K) at 300 K for the conductivity that its lattice would have as a glass, which is roughly the least that it could have.", "In LDA it is a metal, whose electrons carry and scatter heat, so Slack's estimate is left out."]}, "run_times": {"this_calculation": ["LDA relaxation in a fixed cell for the elastic constants, 4 runs (8 atoms, 2,205 k-points): from 17 s (3 steps) to 2.4 min (5 steps) on 16 vCPUs, summing to 4.0 min."]}}